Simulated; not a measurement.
{"formula": "Rb2Zn(N3)4", "space_group": "Pca2_1", "property": "spin–orbit splittings at the band edges", "method": {"name": "r²SCAN with spin–orbit coupling", "program": "dft", "known_error": "In our tests on 11 semiconductors with no atom heavier than tellurium, r²SCAN's split-off energies were typically 5% under the measured ones (in Carrier and Wei, arXiv:cond-mat/0403409), while its gaps are usually too narrow, and its spin splittings have had only one test against measurement (Sakano et al., arXiv:1205.3005)."}, "notes": ["The bands, and so the gap, were made self-consistent with spin–orbit coupling, with no atom moved.", "Coordinates of k are in the reciprocal axes of the conventional cell.", "The remaining notes are on the crystal's structure and ground state.", "r²SCAN makes azides too stable beside N₂. So an azide can seem stable though the real one would release energy by giving off N₂.", "The gap in r²SCAN is typically 20 to 30% too narrow, by our tests."], "values": {"r²SCAN_gap_without_the_coupling_eV": 4.3, "r²SCAN_gap_with_the_coupling_eV": 4.3, "valence_top_at": "Γ", "conduction_bottom_at": "near k = (0, 0.5, 0.25)", "valence_spin_splitting_meV": 0, "valence_spin_splitting_coefficient_α_eV_Å": "under 0.05", "conduction_spin_splitting_meV": 0}, "structure": {"cell": {"a": 20.618, "b": 6.642, "c": 7.277}, "sites": [["Rb", "4a", 0.014, 0.1788, 0], ["Rb", "4a", 0.1959, 0.1811, 0.2398], ["Zn", "4a", 0.1294, 0.5581, 0.7659], ["N", "4a", 0.0493, 0.4396, 0.6534], ["N", "4a", 0.0553, 0.2232, 0.3989], ["N", "4a", 0.0533, 0.3304, 0.524], ["N", "4a", 0.0933, 0.8186, 0.2004], ["N", "4a", 0.1047, 0.8574, 0.736], ["N", "4a", 0.1077, 0.6762, 0.1189], ["N", "4a", 0.1227, 0.5275, 0.0371], ["N", "4a", 0.1338, 0.005, 0.7756], ["N", "4a", 0.1596, 0.1547, 0.8148], ["N", "4a", 0.2062, 0.5287, 0.6043], ["N", "4a", 0.2272, 0.6831, 0.5436], ["N", "4a", 0.2514, 0.8291, 0.983]], "relaxed_in": "r²SCAN", "starting_structure": "a calculated one from the Materials Project"}, "ground_state": {"method": "r²SCAN", "program": "dft", "energy_above_hull_meV_per_atom": 173, "magnetic_order": "none"}, "notes_on_the_results": {"notes": ["Without the coupling, neither edge is a threefold level that lies clear of the other bands, so no split-off energy is given.", "Spins at the valence edge: the band's two branches lie within 1 meV of each other. Near Γ they have no splitting that is linear in k, or one with a coefficient under 0.05 eV Å.", "Spins at the conduction edge: the band's two branches lie within 1 meV of each other. The edge is a valley away from the k-points at which time reversal makes them meet, so it has no linear coefficient."]}, "run_times": {"this_property": ["r²SCAN+SOC single point with band energies (60 atoms, 12 k-points, with a search for the band edges over many further k-points): 7.0 min on 16 vCPUs (AMD EPYC)."]}}